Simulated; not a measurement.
{"formula": "K4BaH6", "space_group": "Cmcm", "property": "Bader charges", "method": {"name": "r²SCAN, with Bader's analysis of the density", "program": "our DFT code", "known_error": "In our tests on over 100 crystals, our DFT code's and VASP's mean charges of an element differed by 0.01 e in the median, and by about 0.3 e at most, in perchlorates, where our DFT code's match a calculation with all the electrons."}, "notes": ["A Bader charge is not an oxidation state: in a salt it's usually smaller, and in an alloy it also counts how the atoms share the space.", "Our own script averages the atoms' charges, and gives any maximum of the density on a bond between two like atoms of a non-metal or metalloid to those atoms.", "The remaining notes are on the crystal's structure and ground state.", "The gap in r²SCAN is typically 20 to 30% too narrow, by our tests."], "values": {"mean_charges_e": {"K": 0.78, "Ba": 1.45, "H": -0.76}, "mean_basin_volumes_Å3": {"K": 23.8, "Ba": 30.3, "H": 19.5}}, "structure": {"cell": {"a": 3.921, "b": 13.146, "c": 18.858}, "sites": [["K", "8f", 0, 0.0903, 0.1365], ["K", "8f", 0, 0.361, 0.0442], ["Ba", "4c", 0, 0.8336, 0.25], ["H", "4a", 0, 0, 0], ["H", "4c", 0, 0.2022, 0.25], ["H", "8f", 0, 0.2672, 0.5987], ["H", "8f", 0, 0.4376, 0.1732]], "relaxed_in": "r²SCAN", "starting_structure": "a calculated one from the Alexandria database"}, "ground_state": {"method": "r²SCAN", "program": "our DFT code", "energy_above_hull_meV_per_atom": 40, "magnetic_order": "none"}, "run_times": {"this_property": ["Our DFT code, r²SCAN single point with Bader charges (22 atoms, 80 k-points): 34 s on 4 vCPUs (Intel Xeon)."]}}